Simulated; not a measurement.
{"formula": "CaFeGaO4", "space_group": "Cmcm", "property": "band gap and magnetic moments under pressure", "method": {"name": "r²SCAN+U (U = 2.5 eV on Fe), from cells of slightly less and more volume with the shape and atoms relaxed, at 0 K", "program": "dft", "known_error": "In our tests of r²SCAN on nine mostly stiff crystals without moments, the gap's dE/d ln V was on average 1.0 eV from the measured one and its dE/dP 7 meV per GPa, though a soft crystal's error per GPa can be many times that, and those tests say nothing of a magnet's slopes."}, "notes": ["The remaining notes are on the crystal's structure and ground state.", "In our tests on oxides, the gap in r²SCAN with a U missed measured ones by 0.5 eV on average, and was about as often too wide as too narrow.", "r²SCAN+U can choose the wrong magnetic order, or give one to a crystal that really has none."], "caution": "Some of these results are doubtful; see the notes after them.", "structure": {"cell": {"a": 6.106, "b": 9.284, "c": 6.403}, "sites": [["Ca", "4a", 0, 0, 0], ["Fe", "4c", 0, 0.353, 0.25], ["Ga", "4c", 0, 0.646, 0.25], ["O", "8f", 0, 0.2523, 0.5046], ["O", "8g", 0.2206, 0.5023, 0.25]], "relaxed_in": "r²SCAN+U (U = 2.5 eV on Fe)", "starting_structure": "a calculated one from the Alexandria database"}, "values": {"gap_slope_with_pressure_meV_per_GPa": -2.0, "gap_slope_with_log_volume_eV": 0.24, "least_direct_gap_slope_with_log_volume_eV": 0.22, "log_moment_slope_with_log_volume": 0.02, "hydrostatic_bulk_modulus_GPa": 118}, "ground_state": {"method": "r²SCAN+U", "program": "dft", "energy_above_hull_meV_per_atom": 73, "band_gap_eV": 3.03, "magnetic_order": "antiferromagnetic"}, "notes_on_the_results": {"notes": ["With 2% less and more volume (steps of 0.02 in ln V), and the shape and atoms relaxed, in the same magnetic order, the pressure changes by +2.47 and −2.26 GPa, which is a bulk modulus of 118 GPa. Each 1% of volume changes a by 0.46%, b by 0.32% and c by 0.22%.", "The r²SCAN+U gap changes by −6 meV when squeezed and by +4 meV when stretched, so dE/d ln V is 0.24 eV and dE/dP is −2.0 meV per GPa.", "The gap stays direct, so the least direct gap has nearly the same slope.", "The integral of the spin density's size, which is 0.71 μB per atom, changes by −0.05% when squeezed and by +0.05% when stretched, so d ln m/d ln V is 0.02.", "A slope of under 1 eV in the volume is within the method's error, so even its sign is unsure."]}, "run_times": {"this_property": ["r²SCAN+U relaxation in a fixed cell, 7 runs (28 atoms, 96 k-points, spin-polarised): from 45 s (4 steps) to 64 s (5 steps) on 16 vCPUs (AMD EPYC), summing to 6.1 min.", "r²SCAN+U single point with band energies, 3 runs (28 atoms, 96 k-points, bands at 42 k-points, spin-polarised): 32 to 40 s each on 16 vCPUs (AMD EPYC), summing to 1.8 min.", "Together these used 2.1 vCPU-hours."]}}